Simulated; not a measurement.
{"formula": "Ni5CoTe12", "space_group": "C2/m", "property": "orbital make-up of the electronic states", "method": {"name": "r²SCAN+rVV10, with Löwdin's projections of the states", "program": "our DFT code", "known_error": "In our tests on 61 crystals, our DFT code and VASP agreed within 0.05 eV on a centre and 1 point on a share nine times in ten, but another choice of orbitals often changes a share by 10 to 60% of itself, and typically moves a centre by 0.1 eV, or by 0.3 for an early metal's d and 0.7 for a metal's p."}, "notes": ["Our DFT code projects the states on free atoms' orbitals, made orthogonal by Löwdin's method, and our own script averages over energy, so counts and shares are approximate.", "A shell's centre is the mean energy of the middle 80% of its filled states, over all its element's atoms, and its marks are the means around their 10% and 90% points. Its count includes its share of the bonds, so a formally empty shell has one too.", "Energies are from the Fermi level, and states are counted down to −12 eV, or −17 for Te 5s and Te 5p. A shell may have gaps between its marks, so its centre is a mean and needn't be a level. Weight in a distant band can pull a mark far out, and the centre too.", "Densities of states are of both spins, and are converged to about 5%, except beside narrow peaks and in dips. Those at the Fermi level are averaged over about 0.1 eV, so beside a steep edge they take in its tail.", "The rest of the states lies in shells that aren't named, such as most elements' outer s, or in no orbital, as between the atoms. Most metals' empty p shells aren't projected on, so their neighbours' counts and shares take in part of that weight.", "These states are calculated without spin–orbit coupling, which would split Te 5p."], "structure": {"cell": {"a": 6.582, "b": 11.4, "c": 11.409, "beta": 101.34}, "sites": [["Ni", "2a", 0, 0, 0], ["Ni", "4g", 0, 0.3334, 0], ["Ni", "4h", 0, 0.1667, 0.5], ["Co", "2d", 0, 0.5, 0.5], ["Te", "4i", 0.1298, 0, 0.3837], ["Te", "4i", 0.2934, 0, 0.8814], ["Te", "8j", 0.1252, 0.3349, 0.3835], ["Te", "8j", 0.2073, 0.1664, 0.1186]], "relaxed_in": "r²SCAN+rVV10", "starting_structure": "a calculated one from the Alexandria database"}, "values": {"filled_shells": {"Ni 3d": {"electrons_per_atom": 8.8, "centre_eV": -2.65, "lower_mark_eV": -4.1, "upper_mark_eV": -1.6}, "Co 3d": {"electrons_per_atom": 8.0, "centre_eV": -1.8, "lower_mark_eV": -3.7, "upper_mark_eV": -0.9}, "Te 5s": {"electrons_per_atom": 1.9, "centre_eV": -11.75, "lower_mark_eV": -13.2, "upper_mark_eV": -7.7}, "Te 5p": {"electrons_per_atom": 4.2, "centre_eV": -3.52, "lower_mark_eV": -5.9, "upper_mark_eV": -1.0}}, "states_at_the_fermi_level_per_eV_per_atom": 0.5, "mean_states_per_eV_per_atom_in_ranges_from_the_fermi_level": {"−1.5 to 0 eV": 0.61, "−0.3 to 0 eV": 0.41, "0 to 0.3 eV": 0.49, "0 to 1.5 eV": 0.67}, "shares_at_the_fermi_level_percent": {"Te 5p": 63, "Ni 3d": 26, "Co 3d": 5, "Te 5s": 2, "the rest": 4}, "states_at_the_fermi_level_per_eV_per_atom_of_its_element": {"Ni 3d": 0.46, "Co 3d": 0.4, "Te 5s": 0.016, "Te 5p": 0.47}}, "ground_state": {"method": "r²SCAN+rVV10", "program": "our DFT code", "energy_above_hull_meV_per_atom": 8, "magnetic_order": "none"}, "notes_on_the_results": {"notes": ["Within 1.5 eV of the Fermi level the density of states, per eV and atom and averaged over about 0.1 eV, is highest (1.10) at −1.15 eV. Within 1.5 eV of the Fermi level it is lowest (0.32) at −0.30 eV."]}, "run_times": {"this_property": ["Our DFT code, r²SCAN+rVV10 single point with density of states (18 atoms, 196 k-points, 864-point k-mesh for the density of states): 3.9 min on 16 vCPUs (Intel Xeon)."]}}